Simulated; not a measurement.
{"material": "Pm-3n Nb₃Sn(100) on Pm-3m YZn(100)", "family": "joints between two conductors", "design": {"substrate": "YZn", "film": "Nb3Sn", "fit": 1}, "method": "One abrupt interface between two stoichiometric slabs in vacuum, at 0 K, with the film strained to the substrate. Indices are on the axes of each space group's standard setting. Each crystal was relaxed beforehand in r²SCAN+rVV10 in VASP. The learned potential PET-MAD ranked its faces and endings, and with D3 chose the arrangement, and but for magnetic metals and some other magnets set the film's thinning and inner displacements and each slab's far face, which DFT holds as they are. r²SCAN+rVV10 in our DFT code (PAW, 480 eV, dipole correction) relaxed up to 6 Å on each side of the interface, and the same atoms of each slab alone, for up to three pairs of endings. The values are those of the pair with the highest work of separation less the cost of its two cuts, which is the potential's less what the bare slabs gain in DFT.", "check_against_measurements": {"summary": "The works were compared with published values for 30 pairs. The 6 pairs of solid elements, whose values rest on estimated surface energies, were 0.27 J/m² off (root mean square), but the 24 of a metal on a carbide, nitride or boride, mostly measured as liquid drops and then raised by 28% (the median by which the solid metals' calculated surface energies exceed their liquids' measured surface tensions), were 1.3 J/m² too high on average, and their differences hardly beat predicting none (1.15 against 1.26 J/m²). The work functions of 41 faces, nearly all of elements, were 0.31 eV off, and 0.11 eV too low on average. Works between other compounds, and the distance, are unchecked. About a fifth of the library was added after this comparison: most of its magnets, ordered alloys and semimetals, every crystal of over 24 atoms, and those with Pr, Nd or a noble gas.", "properties": {"work of separation": {"bar": "missed, with an error in a change of 1.18 J/m², against a bar of 0.45 and 1.44 for predicting no change", "least_change_taken_as_resolved": "1.45 J/m²"}, "contact potential": {"bar": "missed, with an error in a change of 0.41 eV, against a bar of 0.30 and 0.82 for predicting no change", "least_change_taken_as_resolved": "0.45 eV"}}}, "warnings": ["Nothing tests how far the two crystals would react in time, or whether this interface could be grown. Other faces, endings or oxygen contents can give very different values."], "substrate": {"formula": "YZn", "space_group": "Pm-3m", "lattice_lengths_A": [3.553, 3.553, 3.553], "face": "(100)", "cells_in_the_ending": 1, "outer_planes_before_relaxing": "Zn, Y at 1.8 Å", "on_the_relaxed_bare_face": "each element's outermost atom lies at a depth of 0.0 Å for Zn and 1.7 Å for Y", "bare_work_function_eV": 4.33}, "film": {"formula": "Nb3Sn", "space_group": "Pm-3n", "lattice_lengths_A": [5.291, 5.291, 5.291], "face": "(100)", "cells_in_the_ending": 1, "outer_planes_before_relaxing": "Nb, Nb₂Sn at 1.3 Å, Nb at 2.6 Å", "on_the_relaxed_bare_face": "each element's outermost atom lies at a depth of 0.0 Å for Nb and 1.0 Å for Sn", "note": "The lattice lengths are the unstrained crystal's, and the bare levels the strained film's.", "bare_work_function_eV": 3.66}, "fit": "4 cells of Nb₃Sn(100) on 9 of YZn(100), with [001] along [010], in 113.6 Å² and 152 atoms; the film is strained by +0.7% and +0.7% in the plane and −0.5% along its normal", "values": {"work_of_separation_J_per_m2": 3.01, "shortest_distance_across_A": 2.51, "contact_potential_eV": -0.67}, "standard_errors": {}, "definitions": {"work_of_separation_J_per_m2": "The energy to part the interface into two relaxed slabs, with the film still strained.", "shortest_distance_across_A": "The shortest distance between an atom of the substrate and one of the film.", "contact_potential_eV": "The film's work function less the substrate's, on the bare faces that join."}, "search": ["the learned potential PET-MAD, with D3's dispersion, relaxed 32 placings of 4 pairs of endings, and has a work of separation of 3.10 J/m² for this one", "YZn ends, before relaxing and in one cell of its face, in Zn, Y at 1.8 Å", "Nb₃Sn ends, before relaxing and in one cell of its face, in Nb, Nb₂Sn at 1.3 Å, Nb at 2.6 Å"], "other_endings": ["in the same DFT with Nb₃Sn ending in Nb₂Sn, Nb at 1.3 Å, Nb₂Sn at 2.6 Å, which ranks 0.26 J/m² behind: contact potential −0.18 eV and work of separation 2.81 J/m², with a bare work function of 4.15 eV for Nb₃Sn and Sn–Zn nearest across (its joined cell's furthest atom, of Zn, moved 0.86 Å)", "in the same DFT with YZn ending in Y, Zn at 1.8 Å, which ranks 0.38 J/m² behind: contact potential +0.48 eV and work of separation 2.64 J/m², with a bare work function of 3.18 eV for YZn and Nb–Y nearest across (its joined cell's furthest atom, of Nb, moved 0.88 Å)"], "bonding": "shortest distance across 2.51 Å (Nb–Zn, the film's atom first); contacts within 1.17 times their covalent radii and 0.7 Å of both atoms' shortest: Nb–Zn 24.6 per nm² at 2.51–3.20 Å, Sn–Zn 3.5 per nm² at 2.63–2.70 Å, Nb–Y 4.4 per nm² at 3.11–3.61 Å", "structure": {"cell_A": [[10.659, 0.0, 0.0], [0.0, 10.659, 0.0], [0.0, 0.0, 38.4]], "symbols": "Y Zn Y Zn Y Zn Y Zn Y Zn Y Zn Y Zn Y Zn Y Zn Y Zn Y Zn Y Zn Y Zn Y Zn Y Zn Y Zn Y Zn Y Zn Y Zn Y Zn Y Zn Y Zn Y Zn Y Zn Y Zn Y Zn Y Zn Y Zn Y Zn Y Zn Y Zn Y Zn Y Zn Y Zn Y Zn Y Zn Nb Nb Sn Nb Nb Nb Sn Nb Nb Nb Sn Nb Nb Nb Sn Nb Nb Nb Sn Nb Nb Nb Sn Nb Nb Nb Sn Nb Nb Nb Sn Nb Nb Nb Sn Nb Nb Nb Sn Nb Nb Nb Sn Nb Nb Nb Sn Nb Nb Nb Sn Nb Nb Nb Sn Nb Nb Nb Sn Nb Nb Nb Sn Nb Nb Nb Sn Nb Nb Nb Sn Nb Nb Nb Sn Nb Nb Nb Sn Nb", "substrate_atoms": 72, "positions_from_the_learned_potential_A": [[10.66, 10.65, 6.57], [1.78, 1.78, 8.2], [10.66, 10.66, 10.04], [1.78, 1.78, 11.8], [0.0, 0.0, 13.58], [1.79, 1.79, 15.35], [10.63, 0.11, 17.09], [2.2, 1.87, 18.89], [10.66, 3.55, 6.57], [1.78, 5.33, 8.2], [10.66, 3.55, 10.04], [1.78, 5.33, 11.8], [0.0, 3.55, 13.58], [1.71, 5.51, 15.49], [10.61, 3.54, 17.09], [1.73, 4.97, 18.78], [10.66, 7.1, 6.57], [1.78, 8.88, 8.2], [10.66, 7.11, 10.04], [1.78, 8.88, 11.8], [0.0, 7.11, 13.58], [1.73, 8.77, 15.47], [0.0, 7.18, 17.65], [1.75, 9.44, 18.83], [3.55, 10.65, 6.57], [5.33, 1.78, 8.2], [3.55, 10.66, 10.04], [5.33, 1.78, 11.8], [3.55, 0.0, 13.58], [5.42, 1.72, 15.28], [3.67, 0.02, 16.99], [5.36, 1.84, 18.89], [3.55, 3.55, 6.57], [5.33, 5.33, 8.2], [3.55, 3.55, 10.04], [5.33, 5.33, 11.8], [3.55, 3.55, 13.58], [5.28, 5.33, 15.26], [3.63, 3.62, 16.96], [5.81, 5.52, 18.5], [3.55, 7.1, 6.57], [5.33, 8.88, 8.2], [3.55, 7.11, 10.04], [5.33, 8.88, 11.8], [3.55, 7.11, 13.58], [5.27, 8.93, 15.22], [3.43, 7.16, 17.62], [5.79, 8.12, 18.95], [7.1, 10.65, 6.57], [8.88, 1.78, 8.2], [7.11, 10.66, 10.04], [8.88, 1.78, 11.8], [7.11, 0.0, 13.58], [8.81, 1.72, 15.31], [7.12, 10.46, 17.59], [8.7, 1.85, 18.93], [7.1, 3.55, 6.57], [8.88, 5.33, 8.2], [7.11, 3.55, 10.04], [8.88, 5.33, 11.8], [7.11, 3.55, 13.58], [8.97, 5.33, 15.36], [7.09, 3.38, 17.09], [8.32, 5.5, 18.46], [7.1, 7.1, 6.57], [8.88, 8.88, 8.2], [7.11, 7.11, 10.04], [8.88, 8.88, 11.8], [7.11, 7.11, 13.58], [8.99, 8.94, 15.31], [7.05, 7.15, 16.59], [8.25, 8.01, 19.0], [1.68, 8.69, 31.52], [1.68, 5.88, 31.52], [4.35, 7.28, 31.83], [4.35, 9.95, 30.51], [3.0, 7.28, 29.14], [5.69, 7.28, 29.14], [1.68, 9.94, 28.99], [4.35, 9.95, 27.79], [1.68, 8.61, 26.46], [1.68, 5.96, 26.47], [4.34, 7.28, 26.46], [4.35, 9.94, 25.16], [3.03, 7.28, 23.8], [5.69, 7.28, 23.77], [1.68, 9.94, 23.88], [4.34, 9.92, 22.48], [1.69, 8.58, 21.31], [1.7, 5.92, 21.29], [4.32, 7.23, 21.08], [4.2, 10.02, 19.94], [7.01, 8.69, 31.52], [7.01, 5.88, 31.52], [9.68, 7.28, 31.83], [9.68, 9.95, 30.51], [8.33, 7.28, 29.14], [0.36, 7.28, 29.14], [7.01, 9.94, 28.99], [9.68, 9.95, 27.79], [7.01, 8.61, 26.46], [7.01, 5.96, 26.47], [9.67, 7.28, 26.46], [9.67, 9.95, 25.16], [8.33, 7.28, 23.78], [0.35, 7.27, 23.81], [7.01, 9.98, 23.87], [9.67, 9.91, 22.48], [7.01, 8.69, 21.32], [7.02, 5.93, 21.04], [9.73, 7.23, 21.11], [9.8, 9.98, 19.96], [1.68, 3.36, 31.52], [1.68, 0.55, 31.52], [4.35, 1.95, 31.83], [4.35, 4.62, 30.51], [3.0, 1.95, 29.14], [5.69, 1.95, 29.14], [1.68, 4.62, 28.99], [4.35, 4.62, 27.79], [1.68, 3.28, 26.46], [1.68, 0.63, 26.47], [4.34, 1.95, 26.46], [4.38, 4.61, 25.15], [3.0, 1.95, 23.87], [5.69, 1.97, 23.85], [1.69, 4.61, 23.89], [4.36, 4.61, 22.45], [1.67, 3.29, 21.29], [1.65, 0.49, 21.23], [4.31, 1.9, 21.33], [4.05, 4.38, 19.95], [7.01, 3.36, 31.52], [7.01, 0.55, 31.52], [9.68, 1.95, 31.83], [9.68, 4.62, 30.51], [8.33, 1.95, 29.14], [0.36, 1.95, 29.14], [7.01, 4.62, 28.99], [9.68, 4.62, 27.79], [7.01, 3.28, 26.46], [7.01, 0.63, 26.47], [9.67, 1.95, 26.46], [9.65, 4.61, 25.15], [8.33, 1.97, 23.85], [0.36, 1.94, 23.88], [7.01, 4.62, 23.76], [9.66, 4.61, 22.47], [7.01, 3.32, 21.02], [7.0, 0.63, 21.16], [9.71, 1.9, 21.34], [10.01, 4.4, 20.0]], "relaxed_positions_A": [[10.66, 10.65, 6.57], [1.78, 1.78, 8.2], [10.66, 10.66, 10.04], [1.78, 1.78, 11.8], [0.0, 0.0, 13.58], [1.78, 1.8, 15.33], [10.61, 0.14, 17.08], [2.18, 1.88, 18.89], [10.66, 3.55, 6.57], [1.78, 5.33, 8.2], [10.66, 3.55, 10.04], [1.78, 5.33, 11.8], [0.0, 3.55, 13.58], [1.71, 5.51, 15.52], [10.61, 3.57, 17.07], [1.73, 5.0, 18.8], [10.66, 7.1, 6.57], [1.78, 8.88, 8.2], [10.66, 7.11, 10.04], [1.78, 8.88, 11.8], [0.0, 7.11, 13.58], [1.73, 8.79, 15.49], [-0.02, 7.21, 17.65], [1.74, 9.5, 18.89], [3.55, 10.65, 6.57], [5.33, 1.78, 8.2], [3.55, 10.66, 10.04], [5.33, 1.78, 11.8], [3.55, 0.0, 13.58], [5.38, 1.71, 15.24], [3.66, 0.05, 16.99], [5.39, 1.85, 18.93], [3.55, 3.55, 6.57], [5.33, 5.33, 8.2], [3.55, 3.55, 10.04], [5.33, 5.33, 11.8], [3.55, 3.55, 13.58], [5.28, 5.33, 15.21], [3.65, 3.65, 16.96], [5.84, 5.42, 18.6], [3.55, 7.1, 6.57], [5.33, 8.88, 8.2], [3.55, 7.11, 10.04], [5.33, 8.88, 11.8], [3.55, 7.11, 13.58], [5.29, 8.93, 15.23], [3.44, 7.18, 17.62], [5.78, 8.02, 19.05], [7.1, 10.65, 6.57], [8.88, 1.78, 8.2], [7.11, 10.66, 10.04], [8.88, 1.78, 11.8], [7.11, 0.0, 13.58], [8.85, 1.71, 15.26], [7.12, 10.39, 17.67], [8.65, 1.86, 18.98], [7.1, 3.55, 6.57], [8.88, 5.33, 8.2], [7.11, 3.55, 10.04], [8.88, 5.33, 11.8], [7.11, 3.55, 13.58], [8.98, 5.33, 15.3], [7.09, 3.32, 17.02], [8.29, 5.41, 18.57], [7.1, 7.1, 6.57], [8.88, 8.88, 8.2], [7.11, 7.11, 10.04], [8.88, 8.88, 11.8], [7.11, 7.11, 13.58], [8.97, 8.93, 15.3], [7.05, 7.07, 16.67], [8.25, 7.93, 19.09], [1.67, 8.7, 31.58], [1.67, 5.89, 31.57], [4.34, 7.29, 31.89], [4.34, 9.96, 30.56], [3.0, 7.29, 29.2], [5.68, 7.29, 29.2], [1.68, 9.96, 29.05], [4.34, 9.96, 27.85], [1.67, 8.62, 26.52], [1.67, 5.97, 26.52], [4.34, 7.29, 26.52], [4.35, 9.96, 25.23], [3.01, 7.29, 23.88], [5.68, 7.29, 23.85], [1.67, 9.97, 23.93], [4.33, 9.92, 22.5], [1.67, 8.61, 21.38], [1.69, 5.92, 21.34], [4.32, 7.25, 21.19], [4.22, 10.01, 19.97], [7.0, 8.7, 31.58], [7.0, 5.89, 31.57], [9.67, 7.29, 31.89], [9.67, 9.96, 30.56], [8.32, 7.29, 29.2], [0.35, 7.29, 29.2], [7.0, 9.96, 29.05], [9.67, 9.96, 27.85], [7.0, 8.62, 26.52], [7.0, 5.97, 26.52], [9.67, 7.29, 26.52], [9.66, 9.96, 25.23], [8.33, 7.29, 23.85], [0.35, 7.29, 23.89], [7.0, 9.99, 23.91], [9.67, 9.91, 22.51], [7.03, 8.74, 21.36], [7.02, 5.95, 21.16], [9.72, 7.23, 21.21], [9.78, 9.97, 19.98], [1.67, 3.37, 31.58], [1.67, 0.56, 31.57], [4.34, 1.96, 31.89], [4.34, 4.63, 30.56], [3.0, 1.96, 29.2], [5.68, 1.96, 29.2], [1.68, 4.63, 29.05], [4.34, 4.63, 27.85], [1.67, 3.29, 26.52], [1.67, 0.64, 26.52], [4.34, 1.96, 26.52], [4.36, 4.62, 25.21], [3.0, 1.96, 23.93], [5.68, 1.98, 23.92], [1.68, 4.62, 23.93], [4.37, 4.63, 22.5], [1.69, 3.32, 21.33], [1.67, 0.5, 21.25], [4.33, 1.91, 21.39], [4.02, 4.39, 20.0], [7.0, 3.37, 31.58], [7.0, 0.56, 31.57], [9.67, 1.96, 31.89], [9.67, 4.63, 30.56], [8.32, 1.96, 29.2], [0.35, 1.96, 29.2], [7.0, 4.63, 29.05], [9.67, 4.63, 27.85], [7.0, 3.29, 26.52], [7.0, 0.64, 26.52], [9.67, 1.96, 26.52], [9.65, 4.62, 25.21], [8.33, 1.97, 23.92], [0.35, 1.96, 23.94], [7.0, 4.61, 23.82], [9.64, 4.62, 22.51], [7.0, 3.35, 21.02], [6.99, 0.64, 21.16], [9.68, 1.89, 21.4], [10.05, 4.38, 20.03]], "largest_force_eV_per_A": 0.048}, "run_times": ["structure search with the learned potential PET-MAD and D3 (152 atoms): 218 s on 16 vCPUs (AMD EPYC).", "r²SCAN+rVV10 relaxation of a slab in our DFT code (152 atoms): 2,936 s on 16 vCPUs (Intel Xeon).", "r²SCAN+rVV10 single point of a slab in our DFT code (152 atoms): 770 s on 60 vCPUs (AMD EPYC).", "r²SCAN+rVV10 relaxation of a slab in our DFT code, 6 runs (72 to 152 atoms): 87 to 607 s each on 16 vCPUs (Intel Xeon).", "r²SCAN+rVV10 single point of a slab in our DFT code, 4 runs (72 to 80 atoms): 70 to 167 s each on 16 vCPUs (Intel Xeon).", "r²SCAN+rVV10 single point of a slab in our DFT code, 2 runs (152 atoms): 238 s each on 60 vCPUs (AMD EPYC)."]}